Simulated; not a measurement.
{"step": "Al(CH2CHCH2)(C2H5)* → Al(C2H5)* + CH2CHCH2*", "face": "NiAl(100)", "about": "Part of a network of reactions for the thermal atomic layer deposition of NiAl on itself. The slab was cut from the crystal at rev-vdW-DF2's lattice (a = 2.881 Å), and is 8.6 Å thick, with its lowest 57% of atoms held and Al outermost. In rev-vdW-DF2 its surface energy is 26% above that of the lowest face that was tried, (110), at chemical potentials midway between those of the film's equilibria with its two neighbouring solids. In rev-vdW-DF2's tests of this slab with Cl, CO and an adatom, a finer k-mesh than the energies' moved an energy of adsorption by up to 0.02 eV (1.4%), a wider cell (where the site was the same) by 0.007 eV (0.4%), and more held layers by 0.03 eV (1.9%), where the percentages are of those energies' mean size.", "method": "Plane-wave PAW DFT in our DFT code. rev-vdW-DF2 made the structures and vibrations, from starts that learned potentials proposed, and r²SCAN+rVV10, optB88-vdW and RPBE are single points on those structures. optB88-vdW is close kin to rev-vdW-DF2, so their agreement shows little, and RPBE has no dispersion, so it binds large fragments too weakly. A star marks what is adsorbed. Each fragment is alone in its cell on a clean face, where a film that grows is crowded and rough. Energies are electronic, with no zero-point energy unless they say so. The slab is Al48Ni36, with its lowest 48 atoms held, in a cell of 1.00 nm² by 27.5 Å, with a dipole correction. Its k-mesh is 2×2 shifted for structures and 3×3 shifted for energies, which are extrapolated from a Gaussian smearing of 0.2 eV. Each energy had a search for lower electronic states. rev-vdW-DF2's also tested for a magnet, and the other methods have spin only where it found one. Wavenumbers are with the slab held still, so by the reduced mass the stretch of a bond to one of its atoms is too low, by up to about half where that atom is much the lighter. Reactants and products are each at their lowest found, and apart, from runs that aren't among those timed here. Atoms count as bonded within 1.22 times the sum of their covalent radii plus 0.1 Å, and hollows of different stacking aren't told apart.", "search": "The learned potential PET-MAD began 32 scans, and refined the lowest, which it also tried at 24 other places. Another learned potential climbed from 32 copies of the lowest tops. A second search began from a low pose of Al(CH2CHCH2)(C2H5)* that DFT had relaxed. DFT tried 3 of the lowest paths, and a lower one may exist. Moves between sites and conformers are taken to be faster than the step. One calculator jumped between all these structures, which is the likely cause of any warning on its trajectory's energy.", "known_errors": ["Against 15 barriers of small molecules on Ru, Rh, Ir and NiAl, derived from measurements (three are those of functionals that match molecular beams, one of them RPBE), the mean absolute error was 0.41 eV (46% of the mean size) in rev-vdW-DF2, 0.50 (55%) in r²SCAN+rVV10, 0.35 (39%) in optB88-vdW and 0.16 (18%) in RPBE. On average rev-vdW-DF2 put the 7 from the gas 0.56 eV (77%) too low, the 5 splittings on the surface 0.29 eV (31%) too low and the 3 recombinations 0.28 eV (22%) too high. In rev-vdW-DF2, 29 differences between them of over 0.2 eV (0.87 on average) were 58% off, and 86% had the right sign. So rev-vdW-DF2 missed our pass mark (0.2 eV and 25%, with differences under 50% off and 85% right in sign). RPBE met it. Trends between faces are barely tested. No measured case had a halogen, a precursor or a large ligand, or was on Mo or a silicide.", "In all 26 whole reactions that were checked against tabulated enthalpies (of metal halides, carbonyls and RuO₄), all four methods put the way from the gaseous precursor to the film too far uphill, by a mean 1.6 to 1.9 eV a molecule (47% to 57% of the mean size). Their spread doesn't show this error, and how it's shared among the steps is unknown.", "A random 162 steps were searched again on PET-MAD alone, about three times as hard and from another seed. In rev-vdW-DF2 its top was over 0.1 eV lower (about 14% of a typical barrier) in 24, and that much higher in 11. Only 10 of the lower ones were converged saddles that lead to the products, and those were at most 0.5 eV lower.", "As a test of the program alone, VASP made r²SCAN+rVV10 single points on the same structures for 1099 steps of smaller fragments without spin. Its barriers differed from our DFT code's by a mean 0.004 eV (0.6% of their mean size), and by at most 0.03."], "outcome": "The top is a saddle that was converged on DFT's forces, with a negative curvature along its mode. DFT relaxations from its two sides gave the structures before and after it. Those could stop at 0.05 eV/Å, so either may be a shelf and no true minimum.", "top_above_the_reactants_eV": {"rev-vdW-DF2": 0.15, "r²SCAN+rVV10": 0.28, "optB88-vdW": 0.1, "RPBE": 0.1, "range": "0.18 eV, 114% of their mean size (0.18 eV without RPBE)"}, "reaction_energy_eV": {"rev-vdW-DF2": -0.74, "r²SCAN+rVV10": -0.68, "optB88-vdW": -0.79, "RPBE": -0.92, "range": "0.24 eV, 31% of their mean size (0.11 eV without RPBE)", "signs": "agree"}, "rates": {"about": "By transition-state theory, at kT/h over the highest in free energy of the top and the two sides, with no tunnelling, diffusion or count of equivalent paths. Where two fragments meet, a constant is per site, and is to be multiplied by both coverages. The adsorbate's atoms vibrate harmonically on a rigid slab, with imaginary modes and those under 50 cm⁻¹ raised to that, which understates the entropy of what is loosely bound.", "°C": [200, 300, 400], "forward": {"rev-vdW-DF2_zero_point_change_to_the_top_eV": 0.0, "rev-vdW-DF2_prefactor_over_the_top_at_300_°C_per_s": "3.8e+12", "log10_rate_constant_per_s": {"rev-vdW-DF2": [10.9, 11.2, 11.4], "r²SCAN+rVV10": [9.6, 10.2, 10.5], "optB88-vdW": [11.5, 11.7, 11.8], "RPBE": [11.5, 11.7, 11.8], "range": [1.9, 1.5, 1.3], "range_without_RPBE": [1.9, 1.5, 1.3]}}, "backward": {"rev-vdW-DF2_zero_point_change_to_the_top_eV": -0.01, "rev-vdW-DF2_prefactor_over_the_top_at_300_°C_per_s": "3.1e+12", "log10_rate_constant_per_s": {"rev-vdW-DF2": [3.0, 4.7, 5.9], "r²SCAN+rVV10": [2.4, 4.1, 5.4], "optB88-vdW": [3.1, 4.7, 5.9], "RPBE": [1.7, 3.6, 4.9], "range": [1.4, 1.1, 1.0], "range_without_RPBE": [0.7, 0.6, 0.5]}}}, "in_rev-vdW-DF2": {"apart": {"Al(CH2CHCH2)(C2H5)*": "Al to 4 Al; C to 1 Al (×3)", "Al(C2H5)*": "Al to 4 Al", "CH2CHCH2*": "C to 1 Al (×3)"}, "along_the_path": {"before": {"eV_against_the_top_on_the_structures_mesh": -0.15, "parting_Al1–C14_Å": 2.48, "bonded": "Al to 4 Al; C to 1 Al (×3)"}, "top": {"eV_against_the_top_on_the_structures_mesh": 0.0, "parting_Al1–C14_Å": 3.6, "bonded": "Al to 2 Al; C to 1 Al (×3)"}, "after": {"eV_against_the_top_on_the_structures_mesh": -0.7, "parting_Al1–C14_Å": 5.31, "bonded": "Al to 4 Al; C to 1 Al (×3)"}}, "at_the_top": {"bonds_to_the_slab_Å": {"Al1–Al(s)": [2.57, 2.58], "C9–Al(s)": [2.03], "C12–Al(s)": [2.04], "C14–Al(s)": [2.05]}, "own_bonds_Å": {"Al1–C2": 1.98, "C2–C5": 1.54, "C9–C12": 1.55, "C12–C14": 1.55}, "bader_charge_e": "not given, as its basins were doubtful", "work_function_eV": {"clean": 4.22, "with_it": 4.18}, "largest_move_of_a_slab_atom_Å": 0.16, "wavenumbers_cm-1": "26i 40 56 80 128 163 164 172 199 223 256 391 403 453 526 574 587 598 599 802 894 919 926 954 966 1019 1051 1087 1135 1155 1208 1214 1356 1365 1372 1395 1446 1456 2863 2880 2891 2923 2925 2933 2942 2964 2978 2989", "structure_Å": "Al1 0.00 0.00 2.12; C2 -0.19 0.02 4.09; H3 0.03 1.03 4.47; H4 -1.25 -0.18 4.34; C5 0.73 -1.02 4.76; H6 1.79 -0.82 4.55; H7 0.61 -1.03 5.85; H8 0.52 -2.04 4.40; C9 -4.72 2.37 2.02; H10 -4.41 1.50 2.63; H11 -5.61 2.79 2.50; C12 -3.61 3.44 1.94; H13 -3.75 4.18 2.75; C14 -2.17 2.87 2.02; H15 -2.14 1.97 2.68; H16 -1.49 3.61 2.48; Al(s) 1.09 1.10 0.07; Al(s) -0.61 -1.40 0.05; Al(s) -5.30 1.85 0.14; Al(s) -3.79 4.30 0.10; Al(s) -1.43 2.59 0.13"}}, "run_times": ["a search for a fragment's poses with the learned potential PET-MAD (100 atoms): 992 s on 16 vCPUs (Intel Xeon).", "a search for a step's saddles with the learned potential PET-MAD, 2 runs (100 atoms): 1,070 to 2,052 s each on 16 vCPUs (AMD EPYC, Intel Xeon).", "rev-vdW-DF2 search for a saddle and its ends in our DFT code, with the learned potential PET-MAD choosing the steps, 2 runs (100 atoms): 482 to 1,503 s each on 16 vCPUs (Intel Xeon).", "rev-vdW-DF2 relaxation of a slab in our DFT code (84 atoms): 53 s on 16 vCPUs (Intel Xeon).", "rev-vdW-DF2 single point on a slab in our DFT code, with a search for lower electronic states, 3 runs (84 to 100 atoms): 37 to 901 s each on 16 vCPUs (AMD EPYC, Intel Xeon).", "r²SCAN+rVV10 single point on a slab in our DFT code, with a search for lower electronic states, 2 runs (84 to 100 atoms): 130 to 201 s each on 16 vCPUs (AMD EPYC, Intel Xeon).", "optB88-vdW single point on a slab in our DFT code, with a search for lower electronic states, 2 runs (84 to 100 atoms): 53 to 73 s each on 16 vCPUs (Intel Xeon).", "RPBE single point on a slab in our DFT code, with a search for lower electronic states, 2 runs (84 to 100 atoms): 38 to 44 s each on 16 vCPUs (AMD EPYC, Intel Xeon).", "searches for saddles and their ends with a learned potential, and not DFT (100 atoms): 69 s on one shared H100.", "rev-vdW-DF2 force constants of an adsorbate by finite differences in our DFT code, 3 runs (100 atoms): 421 to 579 s each on 16 vCPUs (AMD EPYC)."]}